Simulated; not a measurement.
{"material": "P4/mmm Ba₂Nb₅O₉(001) on Pm-3m CuAu₃(100)", "family": "joints between two conductors", "design": {"substrate": "CuAu3", "film": "Ba2Nb5O9", "fit": 1}, "method": "One abrupt interface between two stoichiometric slabs in vacuum, at 0 K, with the film strained to the substrate. Indices are on the axes of each space group's standard setting. Each crystal was relaxed beforehand in r²SCAN+rVV10 in VASP. The learned potential PET-MAD ranked its faces and endings, and with D3 chose the arrangement, and but for magnetic metals and some other magnets set the film's thinning and inner displacements and each slab's far face, which DFT holds as they are. r²SCAN+rVV10 in our DFT code (PAW, 480 eV, dipole correction) relaxed up to 6 Å on each side of the interface, and the same atoms of each slab alone, for up to three pairs of endings. The values are those of the pair with the highest work of separation less the cost of its two cuts, which is the potential's less what the bare slabs gain in DFT.", "check_against_measurements": {"summary": "The works were compared with published values for 30 pairs. The 6 pairs of solid elements, whose values rest on estimated surface energies, were 0.27 J/m² off (root mean square), but the 24 of a metal on a carbide, nitride or boride, mostly measured as liquid drops and then raised by 28% (the median by which the solid metals' calculated surface energies exceed their liquids' measured surface tensions), were 1.3 J/m² too high on average, and their differences hardly beat predicting none (1.15 against 1.26 J/m²). The work functions of 41 faces, nearly all of elements, were 0.31 eV off, and 0.11 eV too low on average. Works between other compounds, and the distance, are unchecked. About a fifth of the library was added after this comparison: most of its magnets, ordered alloys and semimetals, every crystal of over 24 atoms, and those with Pr, Nd or a noble gas.", "properties": {"work of separation": {"bar": "missed, with an error in a change of 1.18 J/m², against a bar of 0.45 and 1.44 for predicting no change", "least_change_taken_as_resolved": "1.45 J/m²"}, "contact potential": {"bar": "missed, with an error in a change of 0.41 eV, against a bar of 0.30 and 0.82 for predicting no change", "least_change_taken_as_resolved": "0.45 eV"}}}, "warnings": ["Nothing tests how far the two crystals would react in time, or whether this interface could be grown. Other faces, endings or oxygen contents can give very different values."], "substrate": {"formula": "CuAu3", "space_group": "Pm-3m", "lattice_lengths_A": [3.999, 3.999, 3.999], "face": "(100)", "cells_in_the_ending": 1, "outer_planes_before_relaxing": "Au₂, CuAu at 2.0 Å", "on_the_relaxed_bare_face": "each element's outermost atom lies at a depth of 0.0 Å for Au and 1.9 Å for Cu", "bare_work_function_eV": 5.07}, "film": {"formula": "Ba2Nb5O9", "space_group": "P4/mmm", "lattice_lengths_A": [4.168, 4.168, 12.203], "face": "(001)", "cells_in_the_ending": 1, "outer_planes_before_relaxing": "BaO, NbO₂ at 2.1 Å", "on_the_relaxed_bare_face": "each element's outermost atom lies at a depth of 0.0 Å for Ba, 0.0 Å for O and 2.0 Å for Nb", "note": "The lattice lengths are the unstrained crystal's, and the bare levels the strained film's.", "bare_work_function_eV": 2.36}, "fit": "1 cell of Ba₂Nb₅O₉(001) on 1 of CuAu₃(100), with [010] along [010], in 16.0 Å² and 28 atoms; the film is strained by −4.1% and −4.1% in the plane and +2.9% along its normal", "values": {"work_of_separation_J_per_m2": 1.82, "shortest_distance_across_A": 3.49, "contact_potential_eV": -2.71}, "standard_errors": {}, "definitions": {"work_of_separation_J_per_m2": "The energy to part the interface into two relaxed slabs, with the film still strained.", "shortest_distance_across_A": "The shortest distance between an atom of the substrate and one of the film.", "contact_potential_eV": "The film's work function less the substrate's, on the bare faces that join."}, "search": ["the learned potential PET-MAD, with D3's dispersion, relaxed 32 placings of 4 pairs of endings, and has a work of separation of 1.88 J/m² for this one", "CuAu₃ ends, before relaxing and in one cell of its face, in Au₂, CuAu at 2.0 Å", "Ba₂Nb₅O₉ ends, before relaxing and in one cell of its face, in BaO, NbO₂ at 2.1 Å"], "other_endings": ["in the same DFT with CuAu₃ ending in CuAu, Au₂ at 2.0 Å, which ranks 0.12 J/m² behind: contact potential −2.62 eV and work of separation 1.70 J/m², with a bare work function of 4.98 eV for CuAu₃ and Ba–Au nearest across (its joined cell's furthest atom, of Ba, moved 0.24 Å)", "in the same DFT with CuAu₃ ending in CuAu, Au₂ at 2.0 Å and Ba₂Nb₅O₉ ending in NbO₂, Nb₂O at 2.1 Å, which ranks 0.28 J/m² behind: contact potential −2.43 eV and work of separation 1.54 J/m², with a bare work function of 4.98 eV for CuAu₃, a bare work function of 2.55 eV for Ba₂Nb₅O₉ and Nb–Au nearest across (its joined cell's furthest atom, of Cu, moved 0.13 Å)"], "bonding": "shortest distance across 3.49 Å (Ba–Au, the film's atom first); contacts within 1.17 times their covalent radii and 0.7 Å of both atoms' shortest: Ba–Au 25.0 per nm² at 3.49–3.50 Å", "structure": {"cell_A": [[3.999, 0.0, 0.0], [0.0, 3.999, 0.0], [0.0, 0.0, 38.4]], "symbols": "Cu Au Au Au Cu Au Au Au Cu Au Au Au O O Nb Nb Nb O Nb O O Ba O Nb O O O Ba", "substrate_atoms": 12, "positions_from_the_learned_potential_A": [[0.0, 0.0, 7.56], [2.0, 2.0, 7.33], [4.0, 2.0, 9.39], [2.0, 0.0, 9.39], [3.99, 0.0, 11.39], [2.0, 2.0, 11.41], [4.0, 2.0, 13.4], [2.0, 0.0, 13.4], [3.99, 0.0, 15.42], [1.99, 2.0, 15.39], [4.0, 2.0, 17.42], [2.0, 0.0, 17.42], [3.98, 2.01, 31.07], [1.98, 0.01, 31.06], [3.98, 0.01, 30.96], [3.98, 2.0, 28.96], [1.98, 0.0, 28.96], [1.98, 2.0, 28.8], [3.98, 0.01, 26.86], [3.98, 2.01, 26.78], [1.98, 0.01, 26.78], [1.98, 2.0, 24.73], [3.98, 0.01, 24.7], [3.98, 0.01, 22.61], [3.98, 2.01, 22.68], [1.98, 0.0, 22.68], [3.97, 0.01, 20.71], [1.98, 2.01, 20.27]], "relaxed_positions_A": [[0.0, 0.0, 7.56], [2.0, 2.0, 7.33], [4.0, 2.0, 9.39], [2.0, 0.0, 9.39], [3.99, 0.0, 11.39], [2.0, 2.0, 11.41], [4.0, 2.0, 13.4], [2.0, 0.0, 13.4], [4.0, 0.0, 15.4], [2.0, 2.0, 15.37], [3.99, 2.0, 17.39], [1.99, 0.0, 17.39], [3.98, 2.01, 31.06], [1.98, 0.01, 31.05], [3.98, 0.01, 30.95], [3.98, 2.0, 28.95], [1.98, 0.0, 28.95], [1.98, 2.0, 28.79], [3.98, 0.01, 26.84], [3.98, 2.0, 26.76], [1.98, 0.0, 26.76], [1.98, 2.0, 24.68], [3.98, 0.01, 24.69], [3.98, 0.01, 22.58], [3.98, 2.0, 22.67], [1.98, 0.01, 22.67], [3.98, 0.01, 20.7], [1.99, 2.01, 20.25]], "largest_force_eV_per_A": 0.016}, "run_times": ["structure search with the learned potential PET-MAD and D3 (28 atoms): 98 s on 16 vCPUs (AMD EPYC).", "r²SCAN+rVV10 relaxation of a slab in our DFT code, 4 runs (12 to 28 atoms): 23 to 80 s each on 16 vCPUs (AMD EPYC, Intel Xeon).", "r²SCAN+rVV10 single point of a slab in our DFT code, 4 runs (12 to 28 atoms): 9 to 57 s each on 16 vCPUs (AMD EPYC).", "r²SCAN+rVV10 relaxation of a slab in our DFT code, 3 runs (16 to 28 atoms): 45 to 295 s each on 16 vCPUs (AMD EPYC).", "r²SCAN+rVV10 single point of a slab in our DFT code, 3 runs (16 to 28 atoms): 31 to 258 s each on 16 vCPUs (AMD EPYC, Intel Xeon)."]}